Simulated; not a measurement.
{"formula": "Mo2O3", "space_group": "R-3c", "property": "vacancy", "of": {"defect": "Mo vacancy", "charge": 0}, "method": {"name": "r²SCAN+U (U = 2.7 eV on Mo) supercell, relaxed in a fixed cell", "program": "dft", "known_error": ""}, "notes": ["Those differ slightly, which adds to the error of any difference between the runs, and can by itself fail a check.", "It is in an antiferromagnetic supercell of 80 atoms that repeats every 10.6 Å.", "With a U, the energy of elemental Mo has a shift that is fitted to measured formation enthalpies.", "In the compound the chemical potential of Mo is at most its element's, and wherever it is lower, the vacancy costs less by as much.", "Only the neutral defect was calculated, though in a crystal with a gap a charged one may cost less.", "The remaining notes are on the crystal's structure and ground state.", "The gap in r²SCAN+U may be too narrow, but a U on Mo or W can also open a gap in a crystal that is really a metal.", "r²SCAN+U can choose the wrong magnetic order, or give one to a crystal that really has none."], "caution": "The crystal's structure or ground state is in some doubt; see the notes after the results.", "values": {"formation_energy_with_its_atom_put_in_its_element_eV": 2.86, "element_as": "Mo's fitted energy", "change_of_net_moment_muB": 0.0}, "structure": {"cell": {"a": 5.293, "c": 14.885}, "sites": [["Mo", "12c", 0, 0, 0.1546], ["O", "18e", 0.3099, 0, 0.25]], "relaxed_in": "r²SCAN+U (U = 2.7 eV on Mo)", "starting_structure": "a calculated one from the Open Quantum Materials Database"}, "ground_state": {"method": "r²SCAN+U", "program": "dft", "energy_above_hull_meV_per_atom": 0, "magnetic_order": "antiferromagnetic"}, "notes_on_the_results": {"notes": ["Relaxing moves the nearest atoms: 6 O by 0.13 Å outwards.", "The crystal's gap in r²SCAN+U is 3.40 eV, and the vacancy leaves 3.0 empty states in it, about 1.6 eV above the valence band, and 3.0 empty states in it, about 2.9 eV above the valence band. Further empty levels lie down to about 0.2 eV under the conduction band.", "If Mo's charge in the crystal is +3, as was assumed, its vacancy leaves three holes. A U can hold them on single atoms, so relaxations were started with them on chosen atoms, and with none chosen. In the lowest, they go mainly to 3 Mo at 3.1 Å from the empty site. The moment within those atoms' spheres is 1.1 μB, against 1.7 in the crystal. Of the three starts, two ended in that state. The start on 1 Mo at 2.8 Å, 1 Mo at 3.1 Å and 1 Mo at 3.9 Å ended with them on 1 Mo at 2.8 Å, 1 Mo at 3.1 Å and 1 Mo at 3.9 Å, 0.66 eV higher, and with a net moment of 2.0 μB in the cell against the lowest's 0.0. No start put a lone hole on a single anion. Other placements may be lower.", "A learned potential (PET-OMat) gave DFT its first guess, and found no other low minimum by pushing the atoms around this vacancy. Five further starting structures for DFT had a new bond or two between the vacancy's anions, or one anion moved into the empty site. Those gave no clearly lower form. Also relaxed: the same site from a starting structure with bonded anions, 0.42 eV higher (its largest move is O's 0.22 Å and its highest filled level lies about 0.4 eV above the valence band).", "The remaining notes are on the crystal's structure and ground state.", "The crystal's relaxation moved far from the starting structure.", "The lowest calculated mixture of competing phases rests on the fitted energy of Mo, with which that metal's compounds are usually off by 0.1 eV for each of its atoms, and seldom by over 0.3. Alloys and other metal-rich compounds of Mo are left out in r²SCAN+U, and one of them might lower the mixture.", "A U works against bonds between atoms of Mo or W, and favours moments in their place. In this crystal, atoms of Mo or W have moments, and their polyhedra share edges or faces. Not all such neighbours really bond. But if these do, their moments, their couplings and the gap may be false, and a form with shorter bonds may be more stable. An oxide may also seem much more stable than it is: of 36 with such moments, the U lowered the energy above the hull in 28, and by over 100 meV per atom in 11."]}, "run_times": {"this_property": ["The learned potential PET-OMat, relaxations of a supercell with a vacancy (79 atoms, 1 defect position): 35 s on 16 vCPUs (AMD EPYC).", "r²SCAN+U relaxation in a fixed cell, 9 runs (9 k-points, spin-polarised): from 73 s (79 atoms, 8 steps) to 13 min (79 atoms, 24 steps) on 16 vCPUs, summing to 49 min.", "r²SCAN+U single point, 2 runs (10 atoms, spin-polarised): 9 s (128 k-points) and 10 s (72 k-points) on 4 vCPUs (Intel Xeon Platinum 8488C).", "r²SCAN+U relaxation in a fixed cell, 5 runs (79 atoms, 9 k-points, spin-polarised): from 12 s (14 steps) to 23 s (16 steps) on one H100 GPU, summing to 79 s.", "r²SCAN+U relaxation in a fixed cell, 4 runs (79 atoms, 9 k-points, spin-polarised): from 3.5 min (13 steps) to 6.3 min (15 steps) on 16 vCPUs (AMD EPYC), summing to 19 min.", "r²SCAN+U relaxation in a fixed cell (79 atoms, 9 k-points, spin-polarised, 12 steps): 94 s on one H100 GPU.", "r²SCAN+U single point (79 atoms, 16 k-points, spin-polarised): 71 s on 16 vCPUs (AMD EPYC).", "Together these used 19 vCPU-hours and 2.9 min of an H100.", "Its runs, timed or not, include those on the perfect crystal, but not any shared ones behind its element's energy."]}}